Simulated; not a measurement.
{"material": "amorphous HfSiO₄", "defect": "P in place of Hf", "method": "These results are calculated by density functional theory, in the hybrid HSE06 unless a key names another functional. The film is modelled by 6 periodic cells, with no surface, which were chosen from 8 for a low energy, a wide gap and few dangling bonds. First the learned potential PET-MAD-S 1.6 quenched them from the melt at about 70 K/ps, with springs to keep hot anions from pairing. r²SCAN then aged each by keeping whichever of over 100 local disturbances lowered it, and r²SCAN+rVV10 relaxed it to zero stress. Plain r²SCAN then relaxed its atoms once more. Each site is a random Hf atom of a cell. The film only relaxes about the defect, and isn't melted or annealed with it, so an impurity that was there during growth may be bonded otherwise. Our plane-wave PAW DFT code relaxed each charge at fixed volume and spin, first in r²SCAN (500 eV) from distorted starts and from the neighbouring charges' structures, and then in HSE06 (450 eV) from the best of those, at Γ. Spin–orbit coupling and zero-point motion are left out. Charged cells have Kumagai and Oba's correction, and vertical levels that of Gake et al., both in our own code, with the film's dielectric constants from perturbation theory in r²SCAN, at Γ in one to three of its cells.", "known_error": "In our tests, mostly on vacancies, H and main-group guests in oxides and nitrides, a site's thermodynamic level in HSE06 moved by 0.05 eV in VASP at the same structures (root mean square), by 0.2 in a cell four times as large, and by 0.2 with 60% more starts, which moved a mean of six sites by 0.1. Most hardly moved, and a few by 1 eV or more. Those starts moved HSE06's vertical levels by 0.4 eV, and formation energies in both HSE06 and r²SCAN by 0.2, apart from two sites in Si₃N₄. Where we compared them, HSE06's gaps of such cells lay from about 1.5 eV under measured ones (SiO₂ and AlN) to about 1 over (Nb₂O₅), so whether a level near an edge is in a real film's gap isn't settled.", "check_against_measurements": "In HSE06, eleven vertical levels in amorphous oxides were 0.9 eV from measured absorption, photoemission and detrapping energies (root mean square), which misses our bar of 0.6, though an absorption also has the attraction that these leave out. The error in a change was 1.2 eV, against 2.1 for predicting none. HSE06's thermodynamic levels in two silicate glasses failed against redox potentials in melts: under 80% of pairs were in order, and changes were worse than predicting none. A melt compensates each charge and these cells don't, and the errors follow the defect's charge, by about 1 eV for each unit.", "definitions": "A level is the Fermi level at which two relaxed charges are equal in energy, whatever barrier lies between them. A vertical level keeps the atoms of its first charge, and has no attraction between electron and hole. Each method's edges are its own highest filled and lowest empty levels of the same cell with nothing added. They can be tail states, and they and the film's own traps can lie on the miscoordinated atoms that a fast quench leaves. U is the level at which a charge gains an electron less that at which it loses one. It is given only at sites where every carrier is on or beside the defect, and the spin on the P changes in both steps with no bond between anions made or broken, so its mean needn't be the difference of the mean levels. A carrier counts as spread if under about half of it lies in a sphere of 15 atoms' volume. So small a cell can't hold a shallow, hydrogen-like state. A state with no unpaired electron is spin-restricted. Each method has its own state of each charge, which is the lowest that it found, except that one with a spread carrier has to be 0.7 eV lower to count, and one with a carrier trapped elsewhere 0.5 eV. Charges that weren't tried can be lower, as the film itself can trap further carriers. A bond is any contact within 0.45 Å of the covalent radii's sum that no third atom bridges at over 80°. Formation energies have the Fermi level at the method's own valence edge, and exchange atoms with black P and hcp Hf. They leave out what the glass itself gained, where undoing the defect shows a gain. If the P held all the change, its formal valence would be the charge plus 4. An atom's spin or share is that in its Voronoi cell.", "charges_tried": ["+1", "0", "−1"], "site": "6 of 6", "place_angstrom": [8.78, 1.14, 3.91], "bonds_of_the_Hf_that_was_there_in_r2scan": "O at 2.06, O at 2.06, O at 2.09, O at 2.13, O at 2.23, O at 2.29, O at 2.47 Å", "the_host_cells_atoms_by_number_of_bonds_in_r2scan": {"Hf": {"5": 3, "6": 12, "7": 3}, "O": {"2": 36, "3": 36}, "Si": {"4": 18}}, "structure_before_relaxing_made_from_the_r2scan_host": {"lattice_angstrom": [[11.503, -0.005, 0.246], [-0.005, 11.708, -0.087], [0.246, -0.087, 11.244]], "positions_angstrom": {"Hf1": [4.73, 9.12, 5.4], "Hf2": [11.22, 11.03, 1.56], "Hf3": [3.26, 10.63, 8.06], "Hf4": [6.1, 2.56, 10.02], "Hf5": [11.15, 4.14, 5.41], "Hf6": [0.31, 0.24, 9.45], "Hf7": [7.0, 9.18, 3.42], "Hf8": [7.96, 3.81, 1.02], "Hf9": [5.01, 0.48, 4.88], "Hf10": [8.44, 10.36, 5.98], "Hf11": [10.75, 2.57, 1.66], "Hf12": [3.76, 6.9, 3.51], "Hf13": [0.2, 5.58, 2.58], "Hf14": [6.19, 4.19, 4.73], "Hf15": [1.15, 3.53, 7.86], "Hf16": [9.31, 4.44, 9.1], "Hf17": [2.84, 3.65, 4.81], "O18": [5.08, 11.12, 8.54], "O19": [7.39, 2.62, 5.31], "O20": [8.07, 10.08, 10.47], "O21": [9.92, 3.2, 11.4], "O22": [4.56, 1.51, 2.3], "O23": [4.51, 2.45, 4.93], "O24": [8.38, 10.76, 4.04], "O25": [1.13, 10.72, 4.95], "O26": [1.14, 11.14, 7.56], "O27": [5.47, 7.88, 3.83], "O28": [8.85, 7.53, 6.06], "O29": [4.18, 7.17, 1.52], "O30": [2.45, 2.82, 10.64], "O31": [10.13, 10.99, 9.15], "O32": [10.37, 10.15, 6.42], "O33": [10.85, 6.95, 7.58], "O34": [1.98, 6.53, 2.33], "O35": [0.61, 4.25, 0.92], "O36": [5.68, 4.45, 6.58], "O37": [0.27, 2.0, 8.65], "O38": [9.81, 2.66, 5.28], "O39": [4.0, 8.75, 7.37], "O40": [4.64, 1.43, 10.72], "O41": [2.02, 6.72, 7.61], "O42": [6.63, 2.12, 0.71], "O43": [2.31, 2.56, 3.18], "O44": [0.53, 8.11, 9.31], "O45": [8.84, 2.58, 2.45], "O46": [6.76, 9.24, 5.72], "O47": [8.51, 5.93, 8.13], "O48": [2.34, 0.88, 1.07], "O49": [6.34, 3.58, 2.67], "O50": [1.36, 5.11, 4.4], "O51": [9.48, 10.23, 1.32], "O52": [10.56, 0.79, 2.93], "O53": [6.78, 1.02, 3.3], "O54": [6.97, 9.44, 1.51], "O55": [10.72, 6.71, 1.57], "O56": [3.85, 10.98, 6.02], "O57": [3.78, 7.14, 5.62], "O58": [7.65, 5.52, 4.67], "O59": [10.01, 5.72, 10.44], "O60": [7.64, 3.94, 10.27], "O61": [2.98, 5.41, 11.24], "O62": [4.44, 6.16, 8.07], "O63": [8.8, 0.68, 6.1], "O64": [1.87, 8.01, 0.22], "O65": [6.29, 0.24, 6.39], "O66": [1.07, 8.8, 6.71], "O67": [2.98, 0.01, 3.55], "O68": [2.47, 0.39, 9.62], "O69": [3.12, 4.03, 7.05], "O70": [11.27, 0.98, 0.4], "O71": [0.74, 10.19, 10.8], "O72": [3.01, 9.03, 3.99], "O73": [6.84, 1.36, 8.74], "O74": [4.89, 3.74, 9.03], "O75": [7.73, 10.74, 7.99], "O76": [4.26, 5.01, 4.05], "O77": [1.16, 2.95, 5.82], "O78": [8.34, 5.67, 1.42], "O79": [8.46, 7.83, 3.58], "O80": [10.28, 5.95, 4.47], "O81": [1.17, 4.69, 9.47], "O82": [10.96, 4.36, 7.49], "O83": [5.42, 10.47, 3.91], "O84": [8.8, 7.98, 0.19], "O85": [8.98, 8.61, 8.41], "O86": [11.08, 3.72, 3.33], "O87": [8.7, 2.96, 7.78], "O88": [1.09, 10.15, 2.43], "O89": [2.82, 9.36, 9.46], "Si90": [2.98, 1.28, 2.51], "Si91": [8.6, 2.3, 6.36], "Si92": [3.53, 7.18, 7.22], "Si93": [1.56, 8.88, 10.3], "Si94": [0.46, 10.25, 6.33], "Si95": [6.07, 2.03, 2.23], "Si96": [6.41, 0.03, 7.99], "Si97": [2.75, 6.85, 0.89], "Si98": [9.26, 7.24, 7.6], "Si99": [3.07, 1.34, 10.81], "Si100": [0.71, 7.64, 7.78], "Si101": [1.84, 4.31, 10.87], "Si102": [9.43, 6.55, 0.59], "Si103": [4.55, 4.57, 7.71], "Si104": [8.79, 6.67, 4.64], "Si105": [8.82, 10.08, 9.07], "Si106": [8.27, 9.43, 0.6], "Si107": [2.06, 10.32, 3.7], "P108": [8.78, 1.14, 3.91]}}, "gap_in_hse06_ev": 5.85, "gap_in_r2scan_ev": 4.68, "levels": [{"charges": "+1/0", "above_valence_edge_in_hse06_ev": 4.71, "below_conduction_edge_in_hse06_ev": 1.14, "above_valence_edge_in_r2scan_ev": 3.71}, {"charges": "0/−1", "above_valence_edge_in_hse06_ev": 2.6, "below_conduction_edge_in_hse06_ev": 3.26, "above_valence_edge_in_r2scan_ev": 1.86}, {"charges": "+1/−1", "above_valence_edge_in_hse06_ev": 3.66, "below_conduction_edge_in_hse06_ev": 2.2, "above_valence_edge_in_r2scan_ev": 2.79}], "vertical_levels": [{"from_charge": "0", "to_charge": "+1", "above_valence_edge_in_hse06_ev": -0.06, "below_conduction_edge_in_hse06_ev": 5.92, "notes_on_hse06": ["Here it lies within the valence band."]}, {"from_charge": "0", "to_charge": "−1", "above_valence_edge_in_hse06_ev": 4.5, "below_conduction_edge_in_hse06_ev": 1.36}, {"from_charge": "−1", "to_charge": "0", "above_valence_edge_in_hse06_ev": 0.77, "below_conduction_edge_in_hse06_ev": 5.08}], "u_by_charge_in_hse06_ev": {"0": -2.12}, "states_in_hse06": [{"charge": "+1", "unpaired_electrons": 0, "lowest_of_the_charges_tried_at_fermi_levels": "below 3.66 eV", "formation_energy_in_r2scan_ev": 2.61, "correction_included_in_hse06_ev": -0.1, "bonds_of_the_added_P": "O at 1.51, O at 1.52, O at 1.52, O at 1.54 Å", "unpaired_electrons_tried_in_either_method": [0], "starts": {"HSE06": 1, "r²SCAN": 11}, "largest_force_ev_per_angstrom": 0.018, "relaxed_positions_of_atoms_that_moved_over_0.15_angstrom": {"Hf1": [4.61, 8.78, 5.42], "Hf3": [3.24, 10.67, 7.89], "Hf4": [6.28, 2.51, 9.79], "Hf5": [11.36, 4.53, 5.44], "Hf7": [6.74, 8.42, 3.38], "Hf8": [7.88, 4.23, 0.79], "Hf9": [4.93, 0.15, 4.64], "Hf10": [8.28, 10.09, 5.73], "Hf11": [11.13, 2.53, 1.91], "Hf12": [3.22, 6.56, 3.69], "Hf13": [0.12, 5.68, 2.45], "Hf14": [6.17, 5.05, 4.55], "Hf16": [9.29, 4.56, 8.74], "Hf17": [3.09, 3.21, 4.97], "O18": [5.13, 11.1, 8.21], "O19": [7.0, 3.36, 5.22], "O20": [8.01, 10.24, 10.51], "O21": [9.69, 3.24, 12.63], "O22": [5.29, 1.39, 3.02], "O23": [4.09, 1.69, 5.57], "O24": [8.33, 11.29, 4.1], "O25": [1.11, 10.24, 5.09], "O27": [5.27, 7.19, 4.07], "O28": [9.14, 7.71, 6.24], "O29": [4.16, 6.88, 1.83], "O30": [2.72, 2.75, 10.91], "O32": [10.17, 10.52, 6.29], "O33": [10.55, 6.72, 8.29], "O34": [1.78, 6.67, 2.1], "O36": [5.54, 5.07, 6.42], "O38": [9.39, 4.36, 5.4], "O39": [3.82, 8.66, 7.37], "O40": [4.86, 1.33, 10.39], "O41": [1.7, 6.79, 7.68], "O42": [6.54, 2.53, 0.74], "O43": [2.74, 2.39, 3.19], "O44": [0.56, 7.95, 9.76], "O45": [10.05, 0.94, 3.0], "O46": [6.66, 8.86, 5.68], "O47": [8.18, 6.04, 8.09], "O48": [2.99, 0.67, 1.02], "O49": [6.54, 3.97, 2.67], "O50": [1.43, 5.52, 4.29], "O52": [12.36, 0.93, 2.63], "O53": [7.76, 1.68, 2.95], "O54": [7.1, 9.09, 1.58], "O55": [10.53, 6.68, 1.47], "O56": [3.85, 10.65, 5.86], "O57": [3.46, 6.95, 5.75], "O58": [7.71, 6.45, 4.28], "O59": [9.6, 5.39, 10.67], "O60": [7.97, 3.65, 10.06], "O62": [4.11, 6.15, 8.27], "O63": [9.03, 1.76, 5.16], "O64": [2.4, 8.21, 0.16], "O65": [6.53, -0.06, 6.04], "O66": [0.24, 8.8, 7.16], "O67": [2.92, -0.3, 3.51], "O69": [3.23, 3.93, 7.12], "O71": [0.85, 10.22, 10.99], "O72": [2.94, 8.73, 3.95], "O73": [6.86, 1.36, 8.37], "O74": [5.25, 3.86, 8.87], "O75": [7.82, 10.73, 7.83], "O76": [4.16, 4.73, 4.1], "O77": [1.2, 3.11, 5.74], "O78": [7.94, 6.14, 1.39], "O79": [8.75, 8.69, 4.05], "O80": [10.49, 6.46, 4.32], "O81": [1.33, 4.48, 9.53], "O82": [11.09, 4.39, 7.55], "O83": [5.47, 9.95, 3.81], "O84": [8.95, 8.15, -0.04], "O85": [8.86, 8.67, 8.58], "O86": [11.22, 3.79, 3.51], "O87": [8.59, 3.17, 7.48], "O88": [0.9, 9.91, 2.54], "O89": [2.58, 9.49, 9.27], "Si90": [2.47, 0.97, 2.51], "Si91": [8.43, 3.18, 5.89], "Si92": [3.24, 7.13, 7.35], "Si93": [1.67, 8.93, 10.43], "Si94": [0.22, 10.25, 6.43], "Si95": [6.36, 2.36, 2.37], "Si96": [6.47, -0.01, 7.69], "Si98": [9.1, 7.32, 7.81], "Si99": [3.34, 1.25, 10.79], "Si100": [0.41, 7.6, 8.2], "Si101": [2.03, 4.22, 10.93], "Si102": [9.23, 6.68, 0.53], "Si103": [4.6, 4.71, 7.67], "Si104": [9.09, 7.19, 4.68], "Si107": [1.96, 10.02, 3.74], "P108": [8.78, 0.99, 3.84]}}, {"charge": "0", "unpaired_electrons": 1, "carriers": "on or beside the defect", "formation_energy_in_r2scan_ev": 6.32, "bonds_of_the_added_P": "O at 1.51, O at 1.54, O at 1.55 Å", "atoms_with_most_spin": [{"atom": "P108", "spin": 0.58}, {"atom": "O53", "spin": 0.12, "from_the_added_atom_angstrom": 1.5, "bonds": "P at 1.54, Si at 1.70 Å"}], "unpaired_electrons_tried_in_either_method": [1], "starts": {"HSE06": 1, "r²SCAN": 18}, "largest_force_ev_per_angstrom": 0.018, "relaxed_positions_of_atoms_that_moved_over_0.15_angstrom": {"Hf4": [6.07, 2.7, 9.87], "Hf7": [6.92, 8.99, 3.41], "Hf8": [7.89, 4.2, 0.85], "Hf9": [4.8, 0.46, 4.83], "Hf10": [8.32, 10.74, 5.95], "Hf11": [11.09, 2.48, 1.79], "Hf12": [3.72, 6.71, 3.59], "Hf14": [6.38, 4.47, 4.78], "Hf16": [9.21, 4.67, 8.83], "O19": [7.02, 2.75, 5.45], "O21": [9.6, 2.94, 12.4], "O22": [5.18, 1.54, 3.1], "O23": [3.92, 2.03, 5.58], "O24": [8.2, 10.99, 3.83], "O25": [1.16, 10.14, 5.1], "O27": [5.5, 7.67, 3.92], "O28": [9.3, 7.52, 6.16], "O29": [4.37, 6.88, 1.65], "O30": [2.64, 2.73, 10.84], "O32": [10.24, 10.45, 6.26], "O33": [10.58, 6.73, 8.34], "O36": [5.56, 4.74, 6.55], "O38": [9.56, 3.14, 5.27], "O40": [4.81, 1.32, 10.5], "O41": [1.78, 6.86, 7.51], "O42": [6.25, 2.76, 0.71], "O43": [2.63, 2.53, 3.13], "O44": [0.68, 7.79, 9.75], "O45": [9.91, 0.77, 2.76], "O47": [8.18, 6.18, 8.16], "O48": [2.86, 0.69, 1.07], "O49": [6.92, 3.63, 2.83], "O50": [1.5, 5.13, 4.31], "O52": [12.25, 0.94, 2.71], "O53": [7.49, 1.02, 2.18], "O54": [7.1, 9.21, 1.5], "O56": [3.79, 10.82, 5.95], "O58": [7.85, 5.74, 4.83], "O59": [9.71, 5.29, 10.78], "O60": [7.72, 3.92, 10.11], "O62": [4.2, 6.26, 8.18], "O63": [8.74, 0.92, 6.25], "O64": [2.39, 8.15, 0.25], "O65": [6.29, 0.12, 6.26], "O66": [0.25, 8.82, 7.25], "O67": [2.85, -0.15, 3.61], "O69": [3.02, 4.17, 7.04], "O71": [0.86, 10.12, 10.93], "O72": [3.1, 8.86, 3.92], "O73": [6.74, 1.51, 8.51], "O74": [4.81, 3.87, 8.99], "O76": [4.39, 4.83, 4.05], "O78": [8.17, 6.0, 1.58], "O79": [8.66, 8.03, 3.73], "O80": [10.46, 6.04, 4.39], "O81": [1.31, 4.55, 9.49], "O84": [8.99, 7.99, 0.01], "O85": [8.92, 8.78, 8.4], "O87": [8.53, 3.27, 7.65], "O88": [1.02, 9.93, 2.52], "O89": [2.67, 9.37, 9.29], "Si90": [2.36, 1.06, 2.57], "Si91": [8.43, 2.5, 6.23], "Si92": [3.34, 7.21, 7.22], "Si93": [1.73, 8.84, 10.43], "Si94": [0.26, 10.2, 6.43], "Si95": [6.31, 2.23, 2.25], "Si97": [2.97, 6.8, 0.9], "Si98": [9.18, 7.36, 7.74], "Si99": [3.28, 1.24, 10.82], "Si100": [0.49, 7.54, 8.18], "Si101": [2.0, 4.22, 10.88], "Si103": [4.44, 4.72, 7.68], "Si104": [9.03, 6.83, 4.71], "Si107": [2.04, 10.07, 3.75], "P108": [8.5, 0.68, 3.3]}}, {"charge": "−1", "unpaired_electrons": 0, "carriers": "on or beside the defect", "lowest_of_the_charges_tried_at_fermi_levels": "above 3.66 eV", "formation_energy_in_r2scan_ev": 8.18, "correction_included_in_hse06_ev": 0.37, "bonds_of_the_added_P": "O at 1.58, O at 1.62, O at 1.65 Å", "unpaired_electrons_tried_in_either_method": [0, 2], "starts": {"HSE06": 1, "r²SCAN": 30}, "largest_force_ev_per_angstrom": 0.037, "relaxed_positions_of_atoms_that_moved_over_0.15_angstrom": {"Hf1": [4.81, 9.33, 5.38], "Hf4": [6.18, 2.64, 9.77], "Hf5": [10.82, 4.18, 5.42], "Hf7": [7.0, 9.36, 3.38], "Hf8": [7.79, 4.12, 0.93], "Hf9": [5.05, 0.83, 5.08], "Hf10": [8.36, 10.92, 5.97], "Hf11": [10.98, 2.42, 1.79], "Hf14": [6.19, 4.41, 4.62], "Hf15": [1.0, 3.58, 7.83], "Hf16": [9.01, 4.57, 8.86], "Hf17": [2.67, 3.69, 4.85], "O18": [5.18, 10.93, 8.69], "O19": [6.62, 2.49, 5.42], "O20": [8.26, 10.05, 10.48], "O21": [9.56, 2.91, 12.23], "O22": [5.09, 1.68, 3.16], "O23": [3.75, 2.19, 5.54], "O24": [8.28, 11.1, 3.89], "O27": [5.48, 8.06, 3.76], "O28": [9.02, 7.55, 6.03], "O32": [10.27, 10.56, 6.33], "O33": [10.82, 6.69, 7.74], "O36": [5.44, 4.66, 6.39], "O37": [0.45, 1.95, 8.62], "O38": [8.93, 3.6, 5.5], "O40": [4.74, 1.46, 10.33], "O41": [1.99, 6.9, 7.5], "O42": [6.18, 2.66, 0.67], "O43": [2.49, 2.7, 3.13], "O45": [9.87, 0.72, 2.55], "O46": [6.89, 9.43, 5.61], "O47": [8.31, 6.2, 8.15], "O48": [2.93, 0.92, 1.07], "O49": [6.9, 3.55, 2.78], "O50": [1.13, 5.16, 4.44], "O51": [9.65, 9.98, 1.36], "O52": [12.26, 0.98, 2.66], "O53": [7.41, 0.92, 2.18], "O54": [7.08, 9.32, 1.44], "O55": [10.76, 6.58, 1.49], "O58": [7.48, 5.87, 4.61], "O59": [9.76, 5.3, 10.62], "O60": [7.54, 4.1, 10.23], "O63": [8.76, 1.12, 6.37], "O65": [6.38, 0.21, 6.63], "O66": [0.53, 8.77, 6.68], "O69": [2.9, 4.25, 7.05], "O73": [7.09, 1.05, 9.11], "O74": [4.87, 3.73, 8.8], "O75": [7.81, 10.57, 8.01], "O77": [0.9, 3.05, 5.79], "O78": [8.23, 5.9, 1.56], "O79": [8.53, 8.09, 3.6], "O80": [10.16, 5.98, 4.33], "O82": [10.64, 4.16, 7.6], "O83": [5.47, 10.74, 4.01], "O84": [8.92, 7.89, 0.01], "O85": [9.33, 8.65, 8.44], "O86": [10.91, 3.62, 3.43], "O87": [7.84, 3.22, 7.81], "O88": [1.06, 9.99, 2.45], "Si90": [2.37, 1.21, 2.56], "Si91": [8.02, 2.55, 6.32], "Si95": [6.26, 2.11, 2.21], "Si96": [6.51, -0.12, 8.22], "Si99": [3.25, 1.34, 10.78], "Si103": [4.41, 4.67, 7.61], "Si104": [8.77, 6.85, 4.58], "Si105": [8.98, 10.08, 9.07], "Si106": [8.41, 9.32, 0.57], "P108": [8.52, 0.91, 3.36]}}]}